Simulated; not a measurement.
{"formula": "KCr2O4", "space_group": "P2/m", "property": "electric field gradients and quadrupole couplings", "method": {"name": "r²SCAN+U (U = 1 eV on Cr)", "program": "dft", "known_error": "In our tests on 74 crystals, none a known magnet or with a U, 83 quadrupole couplings lay typically 10% from the measured ones, but small ones can be far off, and in four salts with nearly degenerate d orbitals Fe's Mössbauer splittings were mostly 1.6 to 3 times too large."}, "notes": ["The gradients are for atoms at rest. Vzz is the tensor's principal value of largest size. A coupling is the size of eQVzz/h, for the isotope's tabulated quadrupole moment Q (Stone, IAEA, INDC(NDS)-0833, 2021). A site's number counts its element's sites in the structure's order.", "The gradients are those of the magnetic state, whose order, uneven filling of the orbitals or slight distortion can give a site a gradient or an asymmetry that the structure's symmetry forbids. Where it makes a site's atoms differ, the largest is given. An NQR line leaves out the hyperfine field of that order, which would split it.", "The remaining notes are on the crystal's structure and ground state.", "r²SCAN+U can choose the wrong magnetic order, or give one to a crystal that really has none."], "caution": "The crystal's structure or ground state is in some doubt; see the notes after the results.", "structure": {"cell": {"a": 5.015, "b": 2.965, "c": 6.444, "beta": 105.6}, "sites": [["K", "1a", 0, 0, 0], ["Cr", "1f", 0, 0.5, 0.5], ["Cr", "1g", 0.5, 0, 0.5], ["O", "2m", 0.2191, 0, 0.6562], ["O", "2n", 0.2785, 0.5, 0.3395]], "relaxed_in": "r²SCAN+U (U = 1 eV on Cr)", "starting_structure": "a guess, made by putting other elements into another crystal's structure, and relaxing or resizing it with learned potentials"}, "values": {"sites": {"K": {"Vzz_1e21_V_per_m2": -4.92, "asymmetry": 0.61, "Vzz_axis": "at 37° to its shortest bond (to O)", "isotope": "39K", "quadrupole_coupling_size_MHz": 7.17, "highest_NQR_line_MHz": 3.8}, "Cr1": {"Vzz_1e21_V_per_m2": 5.44, "asymmetry": 0.18, "isotope": "53Cr", "quadrupole_coupling_size_MHz": 19.7, "highest_NQR_line_MHz": 9.91}, "Cr2": {"Vzz_1e21_V_per_m2": 4.82, "asymmetry": 0.28, "isotope": "53Cr", "quadrupole_coupling_size_MHz": 17.5, "highest_NQR_line_MHz": 8.87}, "O1": {"Vzz_1e21_V_per_m2": 0.44, "asymmetry": 0.37, "isotope": "17O", "quadrupole_coupling_size_MHz": 0.271, "highest_NQR_line_MHz": 0.079}, "O2": {"Vzz_1e21_V_per_m2": -1.01, "asymmetry": 0.07, "isotope": "17O", "quadrupole_coupling_size_MHz": 0.626, "highest_NQR_line_MHz": 0.188}}}, "ground_state": {"method": "r²SCAN+U", "program": "dft", "energy_above_hull_meV_per_atom": 77, "magnetic_order": "ferromagnetic", "kind_of_order_is_decided_in_this_method": false}, "notes_on_the_results": {"notes": ["At Cr1, Cr2, O1 and O2, a coarser mesh of k-points may change the gradient by up to a quarter, or by 0.04 × 10²¹ V/m² where it is small.", "The remaining notes are on the crystal's structure and ground state.", "The crystal's relaxation began in space group P-1 with 7 atoms in the primitive cell, and ended within 0.03 Å of the higher symmetry of space group P2/m.", "Learned potentials relaxed some other structures of this formula and put them higher, and DFT didn't calculate them, so one may still be lower.", "The magnetic order is undecided, since the lowest states are too close to rank with confidence.", "The electrons with a U may settle in several states, and this is the lowest that a search found in this cell.", "The crystal comes out as a metal with its U, which suits insulators: a U favours moments, and an order of charges or orbitals that would open a gap can be missed."]}, "run_times": {"this_property": ["r²SCAN+U single point with electric field gradients, 2 runs (7 atoms, spin-polarised): 42 s (1,890 k-points) and 98 s (4,320 k-points) on 16 vCPUs (Intel Xeon)."]}}